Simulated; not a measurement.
{"material": "a (100) superlattice of rutile TiO₂ and SiO₂, with 5 and 1 planes of cations in turn, stress-free", "wanted": "its permittivity, soft modes and gap, as a capacitor's dielectric", "series": ["a (100) superlattice of rutile TiO₂ and another oxide, with 5 and 1 planes of cations in turn, stress-free: that oxide changes", "a (hkl) superlattice of rutile TiO₂ and SiO₂, with 5 and 1 planes of cations in turn, stress-free: the layers' plane changes", "a (100) superlattice of rutile TiO₂ and SiO₂, stress-free: the number of planes of each changes"], "method": "Plane-wave PAW DFT in VASP 6.6.1 (a patched build, r10), at 0 K and without spin, in a neutral periodic cell, Ti₁₀Si₂O₂₄. It has a cutoff of 600 eV, mostly the GW potentials, a correction for Pulay stress, and 18 k-points, moved a quarter of a step off Γ. The learned potential PET-MAD searched for distortions from 34 shaken starts, and PBEsol relaxed its lowest minimum. Each functional relaxed the atoms and the lattice itself, and went on downhill wherever a vibration at Γ was unstable, alone or with a strain, whose stiffness was taken from the learned potential. So only distortions with this cell's period were tried. Force constants are by central differences: along all 105 directions in PBEsol, and along the soft and polar ones (16 in r²SCAN+rVV10 and 17 in the LDA) in the others, with PBEsol's between the rest. Optical permittivities and Born charges are by perturbation theory, which VASP doesn't have for meta-GGAs. So each permittivity that is labelled r²SCAN+rVV10 has that functional's structure and forces, but PBEsol's optical part and Born charges on that structure. For fields of 1 MV/cm, the atoms are relaxed at fixed strain under the field's forces on their zero-field Born charges, with the symmetry that the field leaves. Gaps are on a finer mesh through Γ. A hybrid's is for the r²SCAN+rVV10 structure, as PBEsol's gap there plus the hybrid's change from it on a coarse mesh. The dielectric-dependent hybrid is PBE0 with its share of exact exchange set to 1 over PBEsol's mean optical permittivity there.", "definitions": "Permittivities are relative and at fixed strain, for one domain with classical ions at 0 K, and have no part from moving walls, hopping defects or carriers. a, b and c are the conventional axes of the ideal rutile structure, as this cell deforms them. Where it shears them, values along a, b and c are along the three perpendicular directions that lie nearest to them. A mean is a third of the trace. A numerical range is for every force constant being 0.1 eV/Å² stiffer or softer, and a permittivity is given as over a value where a direction that carries a dipole is too flat to resolve. The permittivity between two fields is the change in electric displacement over the change in field, each applied to the relaxed cell. An axis's soft mode is the lowest transverse vibration that gives at least a tenth of the ions' permittivity along it, or else the one that gives most. Where several give about a tenth, a slight change in the forces can change which that is. A negative frequency is an imaginary one. A polar distortion is one that allows a polarisation which the ions on their ideal sites wouldn't, and may be only a dopant's off-centring. Shifts are from the nearest ideal sites, less the anions' mean shift. Their polarisation has no part from the electrons, and includes that of the atoms that move around a dopant or vacancy, which isn't ferroelectricity. Space groups hold within 0.012 Å, and coordinations are Hoppe's effective ones. A cell's framework is the bonds of the cations on Ti's sites, up to 1.3 times each one's mean length. The cell counts as its phase while it keeps most of the ideal framework's bonds, gains few others, and keeps roughly its shape, so it may be tilted, distorted, or rebuilt around a dopant.", "known_errors": ["Against measurements, where the first method is judged by marks that were set beforehand. In these checks alone, a cell with any polar distortion counts as having a 1/ε of 0, since none of the measured crystals is ferroelectric.", "1/ε of rutile, anatase, SnO₂ and GeO₂ at room temperature, in r²SCAN+rVV10, PBEsol and the LDA: 7 values are off by a mean 27%, 31% and 21%, or with signs −23%, −31% and −19% (mark 20%). That misses.", "1/ε of rutile, titanates and BaZrO₃ under 50 K, in r²SCAN+rVV10, PBEsol and the LDA: 6 values are off by a mean 32%, 49% and 31%, or with signs −27%, −49% and −2.7% (mark 20%). That misses.", "1/ε between undoped oxides or their axes, in r²SCAN+rVV10, PBEsol and the LDA: 20 changes are off by 23%, 24% and 26% of their mean size (mark 50%); the sign is right in 20, 20 and 20 of 20 (mark 80%). That passes. Scored again afterwards, with each polar cell's own permittivity: 20 changes are off by 24%, 26% and 26% of their mean size; the sign is right in 20, 19 and 20 of 20.", "SrTiO₃'s permittivity between ±1 MV/cm at room temperature, from a fit that is probably extrapolated, and which of two directions in rutile a field lowers more, in r²SCAN+rVV10, PBEsol and the LDA: 1 value is off by 39%, 54% and 17%, or with signs 39%, 54% and 17% (mark 30%); the sign is right in 1, 1 and 1 of 1 (mark 100%). That misses.", "Undoped oxides' soft modes at room temperature, in r²SCAN+rVV10, PBEsol and the LDA: 11 values are off by a mean 17%, 27% and 15%, or with signs −14%, −27% and −9% (mark 15%). That misses.", "Undoped oxides' lattice constants at room temperature, in r²SCAN+rVV10, PBEsol and the LDA: 12 values are off by a mean 0.2%, 0.3% and 1.2%, or with signs −0.2%, −0.3% and −1.2% (mark 0.5%). That passes.", "Undoped oxides' optical permittivity, which for the first method is PBEsol's on its structure, in r²SCAN+rVV10, PBEsol and the LDA: 7 values are off by a mean 15%, 16% and 15%, or with signs 15%, 16% and 15% (mark 10%). That misses.", "Undoped oxides' gaps, mostly optical ones, in HSE06, the dielectric-dependent hybrid, r²SCAN+rVV10, PBEsol and the LDA: 18 values are off by a mean 8%, 6%, 29%, 42% and 40%, or with signs −2.6%, 3.0%, −29%, −42% and −40% (mark 10%); 11 changes are off by 38%, 20%, 38%, 48% and 43% of their mean size (mark 50%); the sign is right in 10, 11, 10, 9 and 10 of 11 (mark 80%). That passes.", "No superlattice has a check against measurements.", "Undoped rutile TiO₂ is much too soft here. Its permittivity in r²SCAN+rVV10 is about 270 along a and 440 along c, against a measured 90 and 167 at room temperature, and 115 and 251 at 4 K (Samara and Peercy). So it probably turns polar too readily with strain or dopants. In PBEsol even the stress-free crystal distorts, by its vibration at (½, ½, ¼), which the real one doesn't.", "A ferroelectric cell's permittivity is that of one frozen domain. So a dopant or strain that makes it more polar can lower it here, and yet raise it at room temperature, by bringing the Curie point nearer. No such permittivity has a check against measurements.", "A finer k-mesh moved a soft mode's force constant by up to 0.1 eV/Å² in rutile, anatase and SrTiO₃, which is about 3% of a permittivity of 100, and 30% of one of 1,000. Equivalent axes can differ by as much. Four cases were repeated whole on finer meshes, which moved their gaps by under 1%.", "In the first 63 repeats in Quantum ESPRESSO, with other potentials, PBEsol's 1/ε differed by a median 3%. Soft crystals differed more: KTaO₃'s permittivity was about 330 here and 2,500 there, and BaO's 109 and 75.", "The learned potential slightly favours polar forms. Of the first 135 cells that were searched again from another seed, two ended lower, by 1 and 4 meV per formula unit. "], "static_permittivity_normal_to_the_layers": {"r²SCAN+rVV10": 63.8, "PBEsol": 67.9, "LDA": 56.9}, "static_permittivity_along_a_b_c": {"r²SCAN+rVV10": [63.9, 71.3, 176], "PBEsol": [68.0, 80.0, 288], "LDA": [57.0, 65.1, 168]}, "mean_static_permittivity": {"r²SCAN+rVV10": 104, "PBEsol": 145, "LDA": 96.6}, "principal_static_permittivities": {"r²SCAN+rVV10": [48.6, 86.6, 176], "PBEsol": [53.0, 95.0, 288], "LDA": [46.4, 75.7, 168]}, "optical_permittivity_along_a_b_c": {"PBEsol on the r²SCAN+rVV10 structure": [6.51, 6.52, 8.13], "PBEsol": [6.46, 6.48, 8.13], "LDA": [6.52, 6.56, 8.14]}, "normal to the layers": {"static_permittivity's_numerical_range": {"r²SCAN+rVV10": [62.5, 65.2], "PBEsol": [66.3, 69.5], "LDA": [55.9, 57.9]}, "permittivity_between_fields_of_±1_MV_per_cm": {"r²SCAN+rVV10": 63.7, "PBEsol": 67.5, "LDA": 56.7}, "polarisation_gained_in_each_field_uC_per_cm2": {"r²SCAN+rVV10": [5.55, 5.55], "PBEsol": [5.88, 5.88], "LDA": [4.93, 4.93]}, "energy_stored_in_each_field_J_per_cm3": {"r²SCAN+rVV10": [2.77, 2.77], "PBEsol": [2.93, 2.93], "LDA": [2.46, 2.46]}}, "soft_mode_along_a_b_c_per_cm": {"r²SCAN+rVV10": [156, 156, 144], "PBEsol": [148, 148, 83], "LDA": [159, 191, 144]}, "its_share_of_the_ions'_permittivity": {"r²SCAN+rVV10": [0.25, 0.15, 0.6], "PBEsol": [0.3, 0.22, 0.19], "LDA": [0.14, 0.65, 0.66]}, "the_cell's_lowest_and_highest_optical_vibration_per_cm": {"PBEsol": [76, 848]}, "gap_eV": {"r²SCAN+rVV10": 2.01, "PBEsol": 1.63, "LDA": 1.6, "HSE06": 3.22, "dielectric-dependent hybrid": 2.94}, "dielectric-dependent_hybrid's_share_of_exact_exchange": 0.142, "space_group": {"r²SCAN+rVV10": "P2/m", "PBEsol": "P2/m", "LDA": "P2/m"}, "a_b_c_A": {"r²SCAN+rVV10": [4.544, 4.504, 2.904], "PBEsol": [4.553, 4.518, 2.895], "LDA": [4.516, 4.477, 2.875]}, "angles_deg": {"r²SCAN+rVV10": [90.0, 90.0, 89.6], "PBEsol": [90.0, 90.0, 89.6], "LDA": [90.0, 90.0, 89.6]}, "volume_per_formula_unit_A3": {"r²SCAN+rVV10": 29.71, "PBEsol": 29.77, "LDA": 29.07}, "mean_polar_shift_of_Ti_along_a_b_c_A": {"r²SCAN+rVV10": [0.0, 0.0, 0.0], "PBEsol": [0.0, 0.0, 0.0], "LDA": [0.0, 0.0, 0.0]}, "what_explains_them_in_r²SCAN+rVV10": {"by_element": {"Ti": {"mean_bond_A": 1.945, "shortest_bond_A": 1.9, "coordination": 5.9, "largest_shift_A": 0.15, "mean_PBEsol_born_charge_along_a_b_c_e": [5.53, 5.62, 7.63]}, "Si": {"mean_bond_A": 1.816, "shortest_bond_A": 1.755, "coordination": 5.9, "largest_shift_A": 0.0, "mean_PBEsol_born_charge_along_a_b_c_e": [6.11, 5.28, 4.26]}, "O": {"largest_shift_A": 0.19, "mean_PBEsol_born_charge_along_a_b_c_e": [-2.82, -2.78, -3.53]}}, "framework's_bonds": {"ideal": 72, "lost": 0, "new": 0}, "valence_edge": {"over_the_mean_potential_at_the_oxygen_cores_eV": 122.99, "elements'_shares": {"O": 0.99}}, "conduction_edge": {"over_the_mean_potential_at_the_oxygen_cores_eV": 125.0, "elements'_shares": {"Ti": 0.93, "O": 0.06}}}, "changes": {"from": "rutile TiO₂, stress-free", "1000 over the mean static permittivity": {"r²SCAN+rVV10": 6.6, "PBEsol": 4.8, "LDA": 6.3, "methods_agree_on_the_sign": "yes"}, "the gap, in eV": {"r²SCAN+rVV10": -0.2, "PBEsol": -0.24, "LDA": -0.24, "HSE06": -0.18, "dielectric-dependent hybrid": -0.06, "methods_agree_on_the_sign": "yes"}}, "r²SCAN+rVV10_structure": {"cell_A": [[0.018, 4.504, 0.0], [0.0, 0.0, 5.807], [13.632, 0.053, 0.0]], "fractional_positions": {"Ti": "0.9994 0.0000 0.9892; 0.5012 0.2500 0.1623; 0.9994 0.5000 0.9892; 0.5012 0.7500 0.1623; 0.0000 0.0000 0.3333; 0.4988 0.2500 0.5044; 0.0000 0.5000 0.3333; 0.4988 0.7500 0.5044; 0.0006 0.0000 0.6775; 0.0006 0.5000 0.6775", "Si": "0.5000 0.2500 0.8333; 0.5000 0.7500 0.8333", "O": "0.3081 0.0000 0.0967; 0.7103 0.0000 0.2264; 0.8150 0.2500 0.0558; 0.2081 0.2500 0.2690; 0.3081 0.5000 0.0967; 0.7103 0.5000 0.2264; 0.8150 0.7500 0.0558; 0.2081 0.7500 0.2690; 0.2897 0.0000 0.4403; 0.6919 0.0000 0.5699; 0.7919 0.2500 0.3977; 0.1850 0.2500 0.6109; 0.2897 0.5000 0.4403; 0.6919 0.5000 0.5699; 0.7919 0.7500 0.3977; 0.1850 0.7500 0.6109; 0.3183 0.0000 0.7735; 0.6817 0.0000 0.8931; 0.7815 0.2500 0.7435; 0.2185 0.2500 0.9231; 0.3183 0.5000 0.7735; 0.6817 0.5000 0.8931; 0.7815 0.7500 0.7435; 0.2185 0.7500 0.9231"}}, "run_times": ["a search with the learned potential PET-MAD (36 atoms): 127 s on 16 vCPUs (AMD EPYC).", "PBEsol relaxation in VASP, 2 runs (36 atoms): 464 to 479 s each on 32 vCPUs (AMD EPYC).", "PBEsol forces on displaced atoms in VASP, 4 runs (36 atoms): 1,365 to 2,287 s each on 32 vCPUs (AMD EPYC, Intel Xeon).", "r²SCAN+rVV10 relaxation in VASP (36 atoms): 1,180 s on 32 vCPUs (Intel Xeon).", "PBEsol permittivity and Born charges by perturbation theory in VASP, 2 runs (36 atoms): 2,467 to 2,570 s each on 32 vCPUs (Intel Xeon).", "r²SCAN+rVV10 forces on displaced atoms in VASP, 4 runs (36 atoms): 1,111 to 1,469 s each on 32 vCPUs (AMD EPYC).", "r²SCAN+rVV10 relaxation under constant forces in VASP (36 atoms): 1,402 s on 32 vCPUs (Intel Xeon).", "r²SCAN+rVV10 levels on a fine mesh in VASP (36 atoms): 513 s on 32 vCPUs (AMD EPYC).", "PBEsol relaxation under constant forces in VASP (36 atoms): 475 s on 32 vCPUs (AMD EPYC).", "PBEsol levels on a fine mesh in VASP, 2 runs (36 atoms): 289 to 339 s each on 32 vCPUs (AMD EPYC).", "LDA relaxation in VASP (36 atoms): 410 s on 32 vCPUs (Intel Xeon).", "LDA forces on displaced atoms in VASP, 3 runs (36 atoms): 362 to 1,666 s each on 32 vCPUs (AMD EPYC, Intel Xeon).", "LDA permittivity and Born charges by perturbation theory in VASP (36 atoms): 2,688 s on 32 vCPUs (Intel Xeon).", "LDA relaxation under constant forces in VASP (36 atoms): 400 s on 32 vCPUs (Intel Xeon).", "LDA levels on a fine mesh in VASP (36 atoms): 305 s on 32 vCPUs (AMD EPYC).", "HSE06 single point in VASP (36 atoms): 1,476 s on 32 vCPUs (AMD EPYC).", "dielectric-dependent hybrid single point in VASP (36 atoms): 954 s on 32 vCPUs (Intel Xeon)."]}